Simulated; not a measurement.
{"formula": "LuCu2Si2", "space_group": "I4/mmm", "property": "orbital make-up of the electronic states", "method": {"name": "r²SCAN, with Löwdin's projections of the states", "program": "our DFT code", "known_error": "In our tests on 61 crystals, our DFT code and VASP agreed within 0.05 eV on a centre and 1 point on a share nine times in ten, but another choice of orbitals often changes a share by 10 to 60% of itself, and typically moves a centre by 0.1 eV, or by 0.3 for an early metal's d and 0.7 for a metal's p."}, "notes": ["Our DFT code projects the states on free atoms' orbitals, made orthogonal by Löwdin's method, and our own script averages over energy, so counts and shares are approximate.", "A shell's centre is the mean energy of the middle 80% of its filled states, over all its element's atoms, and its marks are the means around their 10% and 90% points. Its count includes its share of the bonds, so a formally empty shell has one too.", "Energies are from the Fermi level, and states are counted down to −12 eV, or −17 for Lu 5d and Si 3p. A shell may have gaps between its marks, so its centre is a mean and needn't be a level. Weight in a distant band can pull a mark far out, and the centre too.", "Densities of states are of both spins, and are converged to about 5%, except beside narrow peaks and in dips. Those at the Fermi level are averaged over about 0.1 eV, so beside a steep edge they take in its tail.", "The rest of the states lies in shells that aren't named, such as most elements' outer s, or in no orbital, as between the atoms. Most metals' empty p shells aren't projected on, so their neighbours' counts and shares take in part of that weight.", "The d shell of Lu is wide enough to take in part of the neighbours' states, so its weight in the filled states and at the Fermi level can be too high.", "r²SCAN puts Lu's filled 4f levels too high, so their centre is too shallow.", "These states are calculated without spin–orbit coupling, which would split Lu 4f."], "values": {"filled_shells": {"Lu 5d": {"electrons_per_atom": 2.4, "centre_eV": -3.38, "lower_mark_eV": -9.1, "upper_mark_eV": -0.6}, "Lu 4f": {"electrons_per_atom": 14.0, "centre_eV": -5.12, "lower_mark_eV": -5.2, "upper_mark_eV": -5.0}, "Cu 3d": {"electrons_per_atom": 9.7, "centre_eV": -4.05, "lower_mark_eV": -5.2, "upper_mark_eV": -2.7}, "Si 3p": {"electrons_per_atom": 3.2, "centre_eV": -3.96, "lower_mark_eV": -7.3, "upper_mark_eV": -1.1}}, "states_at_the_fermi_level_per_eV_per_atom": 0.19, "mean_states_per_eV_per_atom_in_ranges_from_the_fermi_level": {"−1.5 to 0 eV": 0.33, "−0.3 to 0 eV": 0.23, "0 to 0.3 eV": 0.17, "0 to 1.5 eV": 0.21}, "shares_at_the_fermi_level_percent": {"Si 3p": 38, "Lu 5d": 35, "Cu 3d": 14, "the rest": 12}, "states_at_the_fermi_level_per_eV_per_atom_of_its_element": {"Lu 5d": 0.34, "Lu 4f": 0.002, "Cu 3d": 0.068, "Si 3p": 0.18}}, "structure": {"cell": {"a": 3.889, "c": 9.936}, "sites": [["Lu", "2a", 0, 0, 0], ["Cu", "4d", 0, 0.5, 0.25], ["Si", "4e", 0, 0, 0.3837]], "relaxed_in": "r²SCAN", "starting_structure": "a calculated one from the Materials Project"}, "ground_state": {"method": "r²SCAN", "program": "our DFT code", "energy_above_hull_meV_per_atom": 0, "magnetic_order": "none"}, "notes_on_the_results": {"notes": ["Within 1.5 eV of the Fermi level the density of states, per eV and atom and averaged over about 0.1 eV, is highest (0.59) at the lower end of that range. Within 1.5 eV of the Fermi level it is lowest (0.16) at +0.40 eV."]}, "run_times": {"this_property": ["Our DFT code, r²SCAN single point with density of states (5 atoms, 10×10×10 k-mesh, 18×18×18 k-mesh for the density of states): 34 s on 4 vCPUs (AMD EPYC)."]}}